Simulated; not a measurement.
{"formula": "C10H8BrN", "space_group": "P2_1/c", "property": "Bader charges", "method": {"name": "r²SCAN+rVV10, with Bader's analysis of the density", "program": "our DFT code", "known_error": "In our tests on over 100 crystals, our DFT code's and VASP's mean charges of an element differed by 0.01 e in the median, and by about 0.3 e at most, in perchlorates, where our DFT code's match a calculation with all the electrons."}, "notes": ["Sites are numbered by element in the order of the structure's list, and are given only where an element's atoms differ by 0.05 e or more.", "A Bader charge is not an oxidation state: in a salt it's usually smaller, and in an alloy it also counts how the atoms share the space.", "Our own script averages the atoms' charges, and gives any maximum of the density on a bond between two like atoms of a non-metal or metalloid to those atoms.", "The remaining notes are on the crystal's structure and ground state.", "In a crystal of molecules, the gap in r²SCAN+rVV10 was typically 35 to 45% narrower than by G₀W₀ in our tests."], "values": {"mean_charges_e": {"C": 0.02, "H": 0.15, "N": -1.26, "Br": -0.12}, "charges_of_unlike_sites_e": {"C1": -0.03, "C2": 0.02, "C3": -0.03, "C4": -0.13, "C5": 0.0, "C6": 0.03, "C7": -0.03, "C8": 0.44, "C9": -0.03, "C10": -0.02, "H1": 0.05, "H2": 0.06, "H3": 0.05, "H4": 0.04, "H5": 0.42, "H6": 0.04, "H7": 0.45, "H8": 0.04}, "mean_basin_volumes_Å3": {"C": 10.5, "H": 5.9, "N": 14.8, "Br": 34.2}}, "structure": {"cell": {"a": 13.425, "b": 4.067, "c": 16.889, "beta": 118.9}, "sites": [["C", "4e", 0.0524, 0.1809, 0.1593], ["C", "4e", 0.0907, 0.2128, 0.5997], ["C", "4e", 0.1148, 0.2461, 0.7493], ["C", "4e", 0.1891, 0.0328, 0.6311], ["C", "4e", 0.2156, 0.0576, 0.7831], ["C", "4e", 0.2561, 0.5609, 0.2231], ["C", "4e", 0.2764, 0.5108, 0.3766], ["C", "4e", 0.3579, 0.7566, 0.2623], ["C", "4e", 0.3759, 0.6864, 0.412], ["C", "4e", 0.416, 0.6938, 0.8552], ["H", "4e", 0.0251, 0.5372, 0.3666], ["H", "4e", 0.0434, 0.2269, 0.0285], ["H", "4e", 0.0884, 0.1642, 0.2968], ["H", "4e", 0.244, 0.0859, 0.9195], ["H", "4e", 0.3535, 0.5615, 0.6472], ["H", "4e", 0.4239, 0.7343, 0.4841], ["H", "4e", 0.462, 0.0757, 0.2458], ["H", "4e", 0.4933, 0.5478, 0.8828], ["N", "4e", 0.406, 0.6102, 0.7131], ["Br", "4e", 0.2275, 0.5658, 0.0374]], "relaxed_in": "r²SCAN+rVV10", "starting_structure": "a measured one from the Crystallography Open Database"}, "ground_state": {"method": "r²SCAN+rVV10", "program": "our DFT code", "energy_above_hull_meV_per_atom": 238, "magnetic_order": "none"}, "run_times": {"this_property": ["Our DFT code, r²SCAN+rVV10 single point with Bader charges (80 atoms, 56 k-points): 25 s on 16 vCPUs (AMD EPYC)."]}}